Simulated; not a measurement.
{"formula": "Ba3Ta2O7", "space_group": "Cmmm", "property": "Bader charges", "method": {"name": "r²SCAN+rVV10, with Bader's analysis of the density", "program": "our DFT code", "known_error": "In our tests on over 100 crystals, our DFT code's and VASP's mean charges of an element differed by 0.01 e in the median, and by about 0.3 e at most, in perchlorates, where our DFT code's match a calculation with all the electrons."}, "notes": ["Sites are numbered by element in the order of the structure's list, and are given only where an element's atoms differ by 0.05 e or more.", "A Bader charge is not an oxidation state: in a salt it's usually smaller, and in an alloy it also counts how the atoms share the space.", "Our own script averages the atoms' charges, and gives any maximum of the density on a bond between two like atoms of a non-metal or metalloid to those atoms.", "Electrons between the atoms, as in an electride, count as an atom's unless the density has a maximum there.", "The values leave out spin–orbit coupling."], "caution": "The crystal's structure or ground state is in some doubt; see the notes after the results.", "values": {"mean_charges_e": {"Ba": 1.38, "Ta": 2.75, "O": -1.38}, "charges_of_unlike_sites_e": {"Ba1": 1.55, "Ba2": 1.29}, "mean_basin_volumes_Å3": {"Ba": 34.2, "Ta": 9.4, "O": 14.0}}, "structure": {"cell": {"a": 4.023, "b": 27.117, "c": 4.025}, "sites": [["Ba", "2a", 0, 0, 0], ["Ba", "4i", 0, 0.158, 0], ["Ta", "4j", 0, 0.4227, 0.5], ["O", "2c", 0.5, 0, 0.5], ["O", "4i", 0, 0.4243, 0], ["O", "4j", 0, 0.0756, 0.5], ["O", "4j", 0, 0.3515, 0.5]], "relaxed_in": "r²SCAN+rVV10", "starting_structure": "a calculated one from the Alexandria database"}, "ground_state": {"method": "r²SCAN+rVV10", "program": "our DFT code", "energy_above_hull_meV_per_atom": 78, "magnetic_order": "none"}, "notes_on_the_results": {"notes": ["The remaining notes are on the crystal's structure and ground state.", "Another structure of this formula, one from Alexandria in space group I4/mmm, lies 58 meV per atom below the crystal."]}, "run_times": {"this_property": ["Our DFT code, r²SCAN+rVV10 single point with Bader charges (12 atoms, 384 k-points): 32 s on 16 vCPUs (AMD EPYC)."]}}